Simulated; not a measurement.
{"formula": "NaAgPuCl5", "space_group": "C2/c", "property": "effective masses", "method": {"name": "r²SCAN+rVV10 without spin–orbit coupling or phonons, as the bare bands' conductivity masses, averaged over each edge's carriers at 300 K", "program": "The DFT code and BoltzTraP2 26.3.1"}, "notes": ["A carrier's mass is the harmonic mean over directions.", "The distance to the next band is the least at one k-point, among the states within 0.1 eV of the edge.", "A density-of-states mass is that of one band with both spins which would hold as many carriers.", "The moments are held in their order, which a real crystal may have lost at 300 K. Another order, even of nearly the same energy, can halve or double a heavy mass.", "Values are capped at 50 mₑ. A heavier mass is only rough, and the interpolation's noise can make it far too light.", "In reality an actinide's 5f bands are much changed by spin–orbit coupling and by correlation, which are left out, so the figures for any edge that is made of them are only a rough guide.", "The remaining notes are on the crystal's structure and ground state.", "A partly filled 5f shell has several states in r²SCAN, and a calculation can end in one that is up to 0.1 eV per atom above the lowest, with another gap and another ranking of the magnetic orders.", "r²SCAN puts the filled 5f levels of plutonium too high and the empty ones too low, so the real gap may be much wider than r²SCAN's, as it was by 1.5 to 2 eV in our tests of three dioxides.", "With spin–orbit coupling a gap in r²SCAN+rVV10 is usually too narrow, so it needn't be nearer the real one than the gap without.", "r²SCAN+rVV10 can choose the wrong magnetic order, or give one to a crystal that really has none."], "caution": "Some of these results are doubtful; see the notes after them.", "values": {"electron_mass_mₑ": 16, "electron_masses_by_direction_mₑ": {"along c": 5.5, "normal to the bc plane": "over 50", "along b": "over 50"}, "electron_density_of_states_mass_mₑ": 11, "effective_density_of_conduction_states_at_300_K_per_cm3": 9.1e+20, "conduction_bottom_at": "Γ", "distance_to_the_next_conduction_band_of_its_spin_eV": 0.0, "distance_to_the_conduction_bottom_of_the_other_spin_eV": 1.57, "hole_mass_mₑ": "over 50", "hole_masses_by_direction_mₑ": {"along c": 25, "normal to the bc plane": "over 50", "along b": "over 50"}, "hole_density_of_states_mass_mₑ": 17, "effective_density_of_valence_states_at_300_K_per_cm3": 1.7e+21, "valence_top_at": "Γ", "distance_to_the_next_valence_band_of_its_spin_eV": 0.0, "distance_to_the_valence_top_of_the_other_spin_eV": 1.49}, "structure": {"cell": {"a": 7.469, "b": 12.789, "c": 9.55, "beta": 104.12}, "sites": [["Na", "4e", 0, 0.4435, 0.25], ["Ag", "4e", 0, 0.7117, 0.25], ["Pu", "4a", 0, 0, 0], ["Cl", "4e", 0, 0.1037, 0.25], ["Cl", "8f", 0.1605, 0.4069, 0.9648], ["Cl", "8f", 0.1938, 0.1629, 0.6382]], "relaxed_in": "r²SCAN+rVV10", "starting_structure": "a calculated one from the Alexandria database"}, "ground_state": {"method": "r²SCAN+rVV10", "program": "dft", "energy_above_hull_meV_per_atom": 94, "magnetic_order": "ferromagnetic", "kind_of_order_is_decided_in_this_method": false}, "notes_on_the_results": {"notes": ["Electrons, whose edge lies at Γ: 5.47 mₑ along c, 450 normal to the bc plane and 1200 along b, with a harmonic mean of 16.1. Their density-of-states mass, that of one band with both spins which would hold as many carriers as all their valleys do, is 11.0 mₑ. At the edge's own wavevector, the next band of its spin lies 0.19 eV higher. Among the states within 0.1 eV of the edge, that vertical distance falls to zero. The other spin's edge lies about 1.57 eV higher.", "Holes, whose edge lies at Γ: 25.1 mₑ along c, 1100 normal to the bc plane and 1300 along b, with a harmonic mean of 72. Their density-of-states mass, that of one band with both spins which would hold as many carriers as all their valleys do, is 16.8 mₑ. At the edge's own wavevector, the next band of its spin lies 0.04 eV lower. Among the states within 0.1 eV of the edge, that vertical distance falls to zero. The other spin's edge lies about 1.49 eV lower.", "The gap of these bands, 1.00 eV, is well under HSE06's, 3.38, so their edges may be other states than the real ones, or have other shapes.", "The remaining notes are on the crystal's structure and ground state.", "The ground state's moments on plutonium are the spins alone, without the orbital moments that spin–orbit coupling brings. The real moments on plutonium, and their order, may be quite different, or they may vanish.", "The magnetic order is undecided, since the lowest states are too close to rank with confidence."], "on_the_method": {"known_error": "We have no test on magnets or on bands as narrow as its electrons' and holes', whose masses depend strongly on the functional, and whose real carriers often hop as small polarons."}}, "run_times": {"this_property": ["r²SCAN+rVV10 single point with band energies, 6 runs (16 atoms, 96 k-points, spin-polarised): from 6.3 min (bands at 110 k-points) to 11 min (bands at 320 k-points) on 16 vCPUs (Intel Xeon), summing to 48 min.", "BoltzTraP2, band interpolation and Boltzmann transport (16 atoms, 10 bands, 366 irreducible k-points): 6 s on 4 vCPUs (Intel Xeon).", "Together these used 13 vCPU-hours."]}}